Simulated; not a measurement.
{"fragment": "cyclo[CH(CH2CH3)CH2CH2CH2CH2]", "formula": "C7H14", "face": "Ir(100)", "about": "Part of a network of reactions for the thermal atomic layer deposition of Ir on itself. The slab was cut from the crystal at rev-vdW-DF2's lattice (a = 3.859 Å), and is 7.7 Å thick, with its lowest 60% of atoms held. In rev-vdW-DF2 its surface energy is 22% above that of the lowest face that was tried, (111). In rev-vdW-DF2's tests of this slab with Cl, CO and an adatom, a finer k-mesh than the energies' moved an energy of adsorption by up to 0.009 eV (0.5%), a wider cell (where the site was the same) by 0.02 eV (0.9%), and more held layers by 0.06 eV (3.3%), where the percentages are of those energies' mean size. This face is as it was cut. A real clean Ir(100) takes on a denser, nearly hexagonal top layer, which many adsorbates undo, and which wasn't calculated.", "method": "Plane-wave PAW DFT. rev-vdW-DF2 made the structures and vibrations, from starts that learned potentials proposed, and r²SCAN+rVV10, optB88-vdW and RPBE are single points on those structures. optB88-vdW is close kin to rev-vdW-DF2, so their agreement shows little, and RPBE has no dispersion, so it binds large fragments too weakly. A star marks what is adsorbed. Each fragment is alone in its cell on a clean face, where a film that grows is crowded and rough. Energies are electronic, with no zero-point energy unless they say so. The slab is Ir80, with its lowest 48 atoms held, in a cell of 1.19 nm² by 25 Å, with a dipole correction. Its k-mesh is 2×2 shifted for structures and 3×3 shifted for energies, which are extrapolated from a Gaussian smearing of 0.2 eV. Each energy had a search for lower electronic states. rev-vdW-DF2's also tested for a magnet, and the other methods have spin only where it found one. Free molecules and solids were relaxed in rev-vdW-DF2 too, in cells and meshes of their own, and each method has one cutoff for them and the slab. Atoms count as bonded within 1.22 times the sum of their covalent radii plus 0.1 Å, and hollows of different stacking aren't told apart. Wavenumbers are with the slab held still, so by the reduced mass the stretch of a bond to one of its atoms is too low, by up to about half where that atom is much the lighter.", "search": "The learned potential PET-MAD relaxed 112 starts, which were made by docking it at random sites. It then tried 96 changes to the lowest. Another learned potential relaxed 144 more starts. DFT relaxed 2 of the proposed structures.", "known_errors": ["Against 9 binding energies of H, O and small molecules on Ru, Rh and Ir, derived from measurements, the mean absolute error was 0.33 eV (29% of the mean size) in rev-vdW-DF2, 0.49 (43%) in r²SCAN+rVV10, 0.33 (29%) in optB88-vdW and 0.29 (25%) in RPBE. In rev-vdW-DF2, all of them were too strong. RPBE's error is mostly that of NH₃ and two alkanes, which it binds too weakly or not at all. In rev-vdW-DF2, 7 differences between them of over 0.2 eV (0.61 on average) were 25% off, and 100% had the right sign. So rev-vdW-DF2 missed our pass mark (0.2 eV and 25%, with differences under 50% off and 85% right in sign). Trends between faces are barely tested. No measured case had a halogen, a precursor or a large ligand, or was on Mo or a compound.", "A random 75 early fragments were searched again, about three times as hard and from another seed. In rev-vdW-DF2 that found a state over 0.1 eV lower (3% of a mean formation energy) in 6 of them, by at most 0.8 eV. The larger ones among them had had about 50 to 65 starts on PET-MAD, where later ones have 112."], "adsorption_energy_eV": {"reaction": "cyclo[CH(CH2CH3)CH2CH2CH2CH2](g) → cyclo[CH(CH2CH3)CH2CH2CH2CH2]*", "rev-vdW-DF2": -0.92, "r²SCAN+rVV10": -1.14, "optB88-vdW": -1.03, "RPBE": 0.36, "range": "1.50 eV, 174% of their mean size (0.22 eV without RPBE)", "signs": "differ, but only by RPBE's"}, "formation_energy_eV": {"reaction": "7 CH4(g) → cyclo[CH(CH2CH3)CH2CH2CH2CH2]* + 7 H2(g)", "rev-vdW-DF2": 3.71, "r²SCAN+rVV10": 4.13, "optB88-vdW": 3.63, "RPBE": 6.03, "range": "2.40 eV, 55% of their mean size (0.50 eV without RPBE)", "signs": "agree"}, "desorption": {"about": "Whole, by detailed balance with an ideal gas, assuming that every collision sticks with no barrier, on 15 sites a nm². It may react sooner. The adsorbate's atoms vibrate harmonically on a rigid slab, with imaginary modes and those under 50 cm⁻¹ raised to that, which understates the entropy of what is loosely bound.", "°C": [200, 300, 400], "rev-vdW-DF2_zero_point_change_on_adsorbing_eV": -0.12, "free_energy_of_adsorption_at_10_Pa_eV": {"rev-vdW-DF2": [0.26, 0.53, 0.79], "r²SCAN+rVV10": [0.05, 0.31, 0.57], "optB88-vdW": [0.16, 0.43, 0.69]}, "log10_rate_constant_per_s": {"rev-vdW-DF2": [6.7, 8.5, 9.7], "r²SCAN+rVV10": [4.4, 6.6, 8.1], "optB88-vdW": [5.7, 7.6, 9.0], "range": [2.3, 1.9, 1.6]}, "unbound_at_this_structure_or_too_weakly_bound_for_a_rate_in": ["RPBE"]}, "in_rev-vdW-DF2": {"bonded": "no bond to the slab", "bonds_to_the_slab_Å": "none, and the nearest contact is 2.04 Å", "own_bonds_Å": {"C1–C5": 1.52, "C5–C8": 1.52, "C8–H9": 1.16, "C8–C10": 1.54, "C10–C13": 1.55, "C13–C16": 1.54, "C8–C19": 1.53, "C16–C19": 1.52}, "bader_charge_e": 0.12, "bader_charges_e": {"C1": 0.01, "C5": 0.06, "C8": 0.03, "C10": 0.02, "C13": 0.03, "C16": 0.02, "C19": 0.03}, "work_function_eV": {"clean": 5.81, "with_it": 4.93}, "largest_move_of_a_slab_atom_Å": 0.03, "wavenumbers_cm-1": "15 46 50 88 94 102 119 143 200 215 259 388 424 526 599 725 742 782 834 879 899 918 923 947 987 1015 1025 1080 1087 1124 1143 1157 1175 1194 1215 1230 1244 1261 1278 1307 1316 1330 1338 1377 1409 1411 1417 1426 1435 2244 2443 2665 2883 2896 2904 2916 2937 2949 2958 2971 2973 2999 3021", "structure_Å": "C1 0.00 0.00 3.39; H2 0.08 0.12 2.27; H3 -0.50 0.90 3.76; H4 1.03 -0.02 3.77; C5 -0.78 -1.26 3.73; H6 -0.86 -1.35 4.83; H7 -1.81 -1.18 3.34; C8 -0.15 -2.55 3.21; H9 -0.16 -2.48 2.06; C10 1.30 -2.84 3.63; H11 1.45 -2.49 4.66; H12 2.02 -2.31 2.99; C13 1.47 -4.38 3.55; H14 1.84 -4.79 4.50; H15 2.20 -4.67 2.77; C16 0.07 -4.94 3.23; H17 0.01 -5.15 2.11; H18 -0.15 -5.91 3.69; C19 -0.92 -3.83 3.55; H20 -1.88 -3.92 3.02; H21 -1.14 -3.83 4.64"}, "run_times": ["a search for a fragment's poses with the learned potential PET-MAD (101 atoms): 1,574 s on 16 vCPUs (Intel Xeon).", "relaxations with a learned potential, and not DFT (101 atoms): 18 s on one shared H100.", "rev-vdW-DF2 relaxation of a slab, 3 runs (80 to 101 atoms): 58 to 429 s each on 16 vCPUs (AMD EPYC, Intel Xeon).", "rev-vdW-DF2 single point on a slab, with a search for lower electronic states, 3 runs (80 to 101 atoms): 29 to 641 s each on 16 vCPUs (AMD EPYC).", "r²SCAN+rVV10 single point on a slab, with a search for lower electronic states, 2 runs (80 to 101 atoms): 193 to 241 s each on 16 vCPUs (AMD EPYC).", "optB88-vdW single point on a slab, with a search for lower electronic states, 2 runs (80 to 101 atoms): 49 to 119 s each on 16 vCPUs (AMD EPYC).", "RPBE single point on a slab, with a search for lower electronic states, 2 runs (80 to 101 atoms): 56 to 87 s each on 16 vCPUs (AMD EPYC).", "rev-vdW-DF2 force constants of an adsorbate by finite differences in the DFT code, 4 runs (101 atoms): 703 to 1,310 s each on 16 vCPUs (AMD EPYC, Intel Xeon)."]}